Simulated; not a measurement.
{"formula": "MgZn3S4", "space_group": "Pm", "property": "second-order optical susceptibility", "method": {"name": "r²SCAN perturbation theory to third order, for the electrons at low frequency with the ions held", "program": "The DFT code, with our own scripts for the figures over directions", "known_error": "In our tests on 17 crystals with gaps over 1.5 eV in r²SCAN, a main entry was typically 15% from the one measured with infrared light and at worst 3 times it, in NaNO₂, and small entries were far rougher."}, "notes": ["The response has local fields but no excitons, and keeps r²SCAN's own gap, which is about 2.9 eV on its k-mesh, though a mesh can miss the band edges.", "d is half of χ⁽²⁾, in Voigt's notation with x, y and z along a, b and c. Symmetry, and Kleinman's at low frequency, gives the entries that aren't listed, and all change sign in the inverted crystal.", "A powder's d is Kurtz and Perry's root mean square over orientations, which ignores phase matching. The largest d is a size, without its sign.", "Miller's ratio is the powder's d over the cube of the mean linear susceptibility.", "The remaining notes are on the crystal's structure and ground state.", "The gap in r²SCAN is typically 20 to 30% too narrow, by our tests."], "structure": {"cell": {"a": 6.308, "b": 3.856, "c": 6.694, "beta": 90.03}, "sites": [["Mg", "1a", 0, 0, 0], ["Zn", "1a", 0.4992, 0, 0.6632], ["Zn", "1b", 0.4993, 0.5, 0.17], ["Zn", "1b", 1, 0.5, 0.5004], ["S", "1a", 0.1276, 0, 0.6577], ["S", "1a", 0.6125, 0, 0.9988], ["S", "1b", 0.1301, 0.5, 0.1768], ["S", "1b", 0.6271, 0.5, 0.5006]], "relaxed_in": "r²SCAN", "starting_structure": "a calculated one from the Alexandria database"}, "values": {"powder_d_pm_per_V": 4.08, "largest_d_with_pump_and_harmonic_polarised_alike_pm_per_V": 6.78, "light_polarised_for_that_d": "along a", "d_pm_per_V": {"d11": -6.78, "d33": 3.29, "d12": 3.21, "d13": 3.0, "d32": -2.89, "d31": -0.09}, "refractive_indices_for_light_polarised": {"at θ = 3° from z and φ = 0° from x": 2.213, "along b": 2.225, "at θ = 87° from z and φ = 180° from x": 2.231}, "miller_ratio_pm_per_V": 0.067}, "ground_state": {"method": "r²SCAN", "program": "dft", "energy_above_hull_meV_per_atom": 19, "magnetic_order": "none"}, "run_times": {"this_property": ["r²SCAN DFPT Raman tensors and χ⁽²⁾ with their ground state (8 atoms, 96 k-points, 270-point k-mesh for the density and further k-points of its own for the field's response): 2.2 min on 16 vCPUs (AMD EPYC)."]}}